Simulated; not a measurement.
{"formula": "Cd", "space_group": "P6_3/mmc", "property": "the elastic constants, and the bulk, shear and Young's moduli, in a hybrid", "method": {"name": "small strains in a hybrid, starting from the crystal as relaxed in B3LYP", "program": "dft", "run_in": "B3LYP", "as_run": ["The DFT code strained the relaxed crystal in B3LYP. Its stresses are corrected for a coarse k-mesh by runs of r²SCAN. r²SCAN has next to no gap there, so that correction is rough. With unscreened exchange a metal's shear constants may be further off."], "by_quantity": ["bulk modulus: B3LYP, Hill's mean"], "in_general": "The crystal is strained slightly along each independent direction, in the hybrid that relaxed it and its own magnetic order. Each cell's atoms are relaxed on a coarse k-mesh, and r²SCAN's change of stress on a fine one corrects for that, except in a magnetic or correlated insulator, or where a strain nearly closes r²SCAN's gap. The moduli are Hill's means at 0 K. The DFT code relaxes the crystal and each strained cell's atoms, and gives the stresses. Our own scripts combine them and fit the constants."}, "caution": "Some of these results are doubtful; see the notes after them.", "values": {"bulk_modulus_in_GPa": 32, "shear_modulus_in_GPa": 14, "Young's_modulus_in_GPa": 36}, "structure": {"cell": {"a": 3.044, "c": 6.108}, "sites": [["Cd", "2c", "1/3", "2/3", 0.25]], "relaxed_in": "B3LYP", "starting_structure": "a measured one from the Crystallography Open Database"}, "notes_on_the_results": {"notes": ["The DFT code strained the relaxed crystal in B3LYP. Its stresses are corrected for a coarse k-mesh by runs of r²SCAN. r²SCAN has next to no gap there, so that correction is rough. With unscreened exchange a metal's shear constants may be further off.", "Elastic constants in GPa (atoms relaxed under strains of about 2%, x along a and y in the plane of a and b): C₁₁ = 71.7, C₁₂ = 39.8, C₁₃ = 18.5, C₃₃ = 30.4, C₄₄ = 11.4.", "A polycrystal, by Hill's mean: bulk modulus 32.0 GPa, shear modulus 13.7 GPa, Young's modulus 35.9 GPa, Poisson's ratio 0.31.", "With 1,800 k-points on the coarse mesh in place of 1,183, the bulk and shear moduli are 31.4 and 13.0 GPa, and single strains' stiffnesses move by up to 19%.", "Held at the hybrid's lattice and not its own, and with its atoms relaxed, r²SCAN gives a bulk modulus of 24.0 GPa and a shear modulus of 12.8 GPa."], "on_the_method": {"caveats": ["With 1,800 k-points on the coarse mesh in place of 1,183, the bulk and shear moduli are 31.4 and 13.0 GPa, and single strains' stiffnesses move by up to 19%."]}}, "run_times": {"this_calculation": ["r²SCAN relaxation in a fixed cell for the elastic constants, 5 runs (2 atoms, 10,206 k-points): from 3 s (1 step) to 47 s (4 steps) on 16 vCPUs (AMD EPYC), summing to 1.8 min.", "B3LYP relaxation in a fixed cell for the elastic constants, 4 runs (2 atoms, 1,183 k-points): from 23 s (1 step) to 4.9 min (5 steps) on 16 vCPUs, summing to 9.4 min.", "r²SCAN single point for the elastic constants, 10 runs (2 atoms): from 2 s (1,183 k-points) to 9 s (1,800 k-points) on 4 vCPUs, summing to 53 s.", "r²SCAN single point for the elastic constants, 2 runs (2 atoms, 10,206 k-points): 9 to 16 s each on 16 vCPUs (AMD EPYC).", "B3LYP single point for the elastic constants, 4 runs (2 atoms, 1,800 k-points): 59 s to 5.7 min each on 16 vCPUs, summing to 10 min.", "Together these used 5.9 vCPU-hours."]}}